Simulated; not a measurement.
{"formula": "Na3Li2IO6", "space_group": "C2/m", "property": "band gap", "method": {"name": "HSE06, without phonons or spin–orbit coupling, but for the values that name the coupling", "program": "dft", "known_error": "In our tests on crystals other than halides to which it gave 4 to 6 eV, HSE06 missed 14 measured band gaps by 0.4 eV on average, nearly always too narrow, and 28 edges of absorption by as much, either way."}, "notes": ["The change that spin–orbit coupling makes to the gap is from HSE06 made self-consistent with it.", "Coordinates of k are in the reciprocal axes of the conventional cell."], "values": {"band_gap_eV": 4.22, "gap_type": "indirect", "valence_top_at": "zone-boundary point k = (0, 1, 0.5)", "conduction_bottom_at": "Γ", "least_direct_gap_eV": 4.39, "least_direct_gap_at": "Γ", "band_gap_with_spin_orbit_eV": 4.23, "least_direct_gap_with_spin_orbit_eV": 4.4}, "structure": {"cell": {"a": 5.582, "b": 9.985, "c": 5.196, "beta": 105.48}, "sites": [["Na", "2a", 0, 0, 0], ["Na", "4h", 0, 0.172, 0.5], ["Li", "4g", 0, 0.3727, 0], ["I", "2d", 0, 0.5, 0.5], ["O", "4i", 0.2841, 0, 0.7267], ["O", "8j", 0.1889, 0.3659, 0.7222]], "relaxed_in": "r²SCAN", "starting_structure": "a calculated one, made by putting other elements into a structure from the Materials Project or the Crystallography Open Database and relaxing it with the learned potential PET-OMat"}, "ground_state": {"method": "r²SCAN", "program": "dft", "energy_above_hull_meV_per_atom": 13, "band_gap_eV": 3.05, "band_gap_with_spin_orbit_eV": 3.06, "magnetic_order": "none"}, "notes_on_the_results": {"notes": ["The remaining notes are on the crystal's structure and ground state.", "Another structure of this formula, one from Alexandria in space group C2/m too but with its atoms arranged differently, lies 9 meV per atom below the crystal."]}, "run_times": {"this_property": ["HSE06 single point with band energies (12 atoms, 36 k-points, bands at 3 k-points): 15 s on 16 vCPUs (Intel Xeon).", "HSE06 single point (12 atoms, 24 k-points): 6 s on 16 vCPUs (Intel Xeon).", "HSE06+SOC single point (12 atoms, 24 k-points): 42 s on 16 vCPUs (Intel Xeon).", "Together these used 17 vCPU-minutes."]}}